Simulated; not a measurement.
{"formula": "Mn2SnSe4", "space_group": "Pnma", "property": "a calculation that gave no result", "of": {"calculation": "magnetocrystalline anisotropy", "settings": {"functional": "r2SCAN", "self-consistent": false}}, "method": {"name": "magnetocrystalline anisotropy, for the crystal as relaxed in r²SCAN+rVV10", "program": "dft"}, "notes": ["The remaining notes are on the crystal's structure and ground state.", "Without a U, the gap in r²SCAN+rVV10 of a compound with moments on an open d shell can be several times too narrow.", "r²SCAN+rVV10 can choose the wrong magnetic order, or give one to a crystal that really has none."], "structure": {"cell": {"a": 13.452, "b": 7.789, "c": 6.496}, "sites": [["Mn", "4a", 0, 0, 0], ["Mn", "4c", 0.2309, 0.25, 0.5009], ["Sn", "4c", 0.4116, 0.25, 0.0801], ["Se", "4c", 0.081, 0.25, 0.244], ["Se", "4c", 0.4078, 0.25, 0.694], ["Se", "8d", 0.1701, 0.0019, 0.7626]], "relaxed_in": "r²SCAN+rVV10", "starting_structure": "a calculated one from the Materials Project"}, "ground_state": {"method": "r²SCAN+rVV10", "program": "dft", "energy_above_hull_meV_per_atom": 35, "magnetic_order": "antiferromagnetic"}, "notes_on_the_results": {"notes": ["The anisotropy is not settled, since spin–orbit coupling cants the spins or mixes the levels too strongly for second variation to hold. Second variation gives K = 291.87 MJ/m³, which isn't given as a value. Spin–orbit coupling is added to the collinear state by second variation. In r²SCAN the spin moments within atomic spheres are Mn1 ±4.37, Mn2 ±4.36, Se1 ±0.03, Se2 ±0.04 μB. Without spin–orbit coupling, and on a rough k-mesh, the gap is about 0.6 eV. The finest k-mesh has 810 points, with 356 empty bands and a smearing of 0.05 eV."]}, "run_times": {"this_calculation": ["r²SCAN single point with force-theorem magnetic anisotropy, 3 runs (28 atoms, 30 k-points, spin-polarised): from 1.9 min to 50 min (810-point k-mesh for the non-self-consistent bands) on 16 vCPUs (AMD EPYC), summing to 66 min.", "pymatgen, Ewald sums of magnetic dipoles: 1 s on 4 vCPUs (AMD EPYC).", "Together these used 18 vCPU-hours."]}}